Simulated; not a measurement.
{"formula": "Sr2InTaO6", "space_group": "C2/m", "property": "point defect", "of": {"defect": "N on O's site", "site": ["O", "8j", 0.0415, 0.2585, 0.3029]}, "method": {"name": "DD-RSH-CAM supercell at one k-point, with the atoms held where r²SCAN left them after a search in PBEsol, and corrected for its size", "program": "VASP 6.6.1, with our DFT code for the band gap and the permittivities, and pydefect 0.10.1 for the correction", "known_error": "Four deep acceptors' levels were 0.4 to 1.2 eV deeper than measured."}, "notes": ["The remaining notes are on the crystal's structure and ground state.", "In a wide-gap oxide of Ti, V, Nb, Ta, Mo or W, the gap in r²SCAN is typically 0 to 15% below the measured edge of absorption, by our tests."], "caution": "Some of these results are doubtful; see the notes after them.", "structure": {"cell": {"a": 9.923, "b": 5.746, "c": 5.785, "beta": 125.39}, "sites": [["Sr", "4i", 0.2495, 0, 0.7412], ["In", "2a", 0, 0, 0], ["Ta", "2d", 0, 0.5, 0.5], ["O", "4i", 0.261, 0, 0.1848], ["O", "8j", 0.0415, 0.2585, 0.3029]], "relaxed_in": "r²SCAN", "starting_structure": "a calculated one from the Materials Project"}, "values": {"host_band_gap_eV": 7.11, "stable_charges": [3, 2, 0, -1], "further_charges_may_be_stable": true, "transition_levels": [{"charges": "+3/+2", "above_valence_band_eV": 1.93, "below_conduction_band_eV": 5.18}, {"charges": "+2/0", "above_valence_band_eV": 2.68, "below_conduction_band_eV": 4.43}, {"charges": "0/-1", "above_valence_band_eV": 2.97, "below_conduction_band_eV": 4.14}]}, "ground_state": {"method": "r²SCAN", "program": "our DFT code", "energy_above_hull_meV_per_atom": 0, "magnetic_order": "none"}, "notes_on_the_results": {"notes": ["Charges from +3 to −1 were calculated, in a supercell of 60 atoms whose images lie 9.9 Å apart. There, at one mean-value k-point, away from Γ, VASP relaxed 19 defect structures with PBEsol, and then, with r²SCAN, the best at each charge that the defect held. A relaxation stops, often at its first step in the second functional, once it is predicted to gain under 4 meV more in the first or 8 meV in the second, and that gain is counted. One that runs out of steps may have up to 50 meV left. The size correction (after Kumagai and Oba) uses a static permittivity of 18 to 32 by axis. Of two sites it is on the one that is lowest at a charge of −1, by 0.10 eV in PBEsol. Its other charges were started only there, and on another site its levels may differ.", "VASP then ran DD-RSH-CAM on five of the defect's structures and on the perfect cell, with the atoms held. Those are the states that were stable in r²SCAN or might become so, and the hybrid hasn't tested any other charge. The valence-band top is the perfect cell's highest level, moved by r²SCAN's step from its k-point to the true top, and the gap of 7.1 eV is DD-RSH-CAM's by our DFT code. These values leave out spin–orbit coupling, which narrows the ground state's gap by 0.02 eV. DD-RSH-CAM's share of exact exchange falls from 100% at short range to 24% at long range, which is the inverse of the crystal's electronic permittivity, and is half way between at 0.3 Å. Where a band edge is made of d levels whose shell isn't full, DD-RSH-CAM's gap can be far too wide: by 1 to 3 eV in the monoxides from MnO to NiO (Liu et al., 2020, J. Phys.: Condens. Matter 32, 015502). In our tests it is 0.7 eV too wide in TiO₂, whose shell is empty, and in LiCoO₂, whose cobalt has no moment, it is 6.5 eV where HSE06 gives 4.2.", "As the Fermi level rises through the gap, the defect's charge goes from +3 to +2, then 0, then −1. (+3/+2) lies 1.93 eV above the valence-band top and 5.18 eV below the conduction-band bottom. (+2/0) lies 2.68 eV above the valence-band top and 4.43 eV below the conduction-band bottom. It takes more than one electron at once (negative U), and there the charge +1 lies 0.14 eV higher. (0/−1) lies 2.97 eV above the valence-band top and 4.14 eV below the conduction-band bottom.", "Counting from the valence-band top, the study from r²SCAN's energies, in HSE06's gap of 5.7 eV, has (+3/+2) at 0.96 eV; (+2/0) at 1.69 eV; (0/−1) at 2.03 eV. That puts (+3/+2) 4.76 eV, (+2/0) 4.03 eV and (0/−1) 3.69 eV below HSE06's conduction-band bottom.", "At a charge of −1, it has 1 Ta at 1.90 Å, 1 In at 2.10 Å and 2 Sr at 2.68 Å, where O had 1 Ta at 1.98 Å, 1 In at 2.15 Å and 2 Sr at 2.62 Å. At a charge of 0, with one unpaired electron and 72% of the atoms' spin on one N, it has 1 Ta at 2.06 Å, 1 In at 2.15 Å and 2 Sr at 2.71 to 2.75 Å, where O had 1 Ta at 1.98 Å, 1 In at 2.15 Å and 2 Sr at 2.62 Å. At a charge of +2, with one unpaired electron and 68% of the atoms' spin on one N, it has 1 O at 1.41 Å, 1 Ta at 2.14 Å, 1 In at 2.27 Å and 1 Sr at 2.75 Å, where O had 1 Ta at 1.98 Å, 1 In at 2.15 Å and 2 Sr at 2.62 Å (of which 1 Sr is now 2.91 Å away), and lies 0.3 Å off the site, and one O atom has moved 1.2 Å towards the defect's site. At a charge of +3, it has 2 O at 1.44 to 1.53 Å, 1 Ta at 2.02 Å and 1 Sr at 2.47 Å, where O had 1 Ta at 1.98 Å, 1 In at 2.15 Å and 2 Sr at 2.62 Å (of which 1 Sr is now 2.85 Å away and 1 In is now 3.43 Å away), and lies 1.4 Å off the site.", "At a charge of +3, DD-RSH-CAM leaves a force of 1.3 eV/Å, net of any in the perfect cell, on an atom, so that state might gain up to some tenths of an eV by relaxing.", "At a charge of +3 at least one starting structure didn't settle, or rearranged the whole cell, and is left out.", "No charge more positive than +3 was calculated, though it may reach one, so a level may be missing. Only the nearest neighbours are listed, so longer bonds may be left out.", "Another form of this crystal is 4 meV per atom lower, so this one may be unstable to a distortion that this supercell can't hold."]}, "run_times": {"this_property": ["Our DFT code, r²SCAN DFPT permittivity and Born charges with their ground state (10 atoms, 4×4×4 k-mesh, further k-points of its own for the field's response): 10 s on 16 vCPUs (AMD EPYC).", "Our DFT code, RPA@r²SCAN dielectric matrix at one q-point with its ground state (10 atoms, 4 k-points, 1,207 empty bands, 150 eV screening cutoff): 14 s on 16 vCPUs (AMD EPYC).", "Our DFT code, DD-RSH-CAM single point (10 atoms, 48 k-points): 27 s on 16 vCPUs (AMD EPYC).", "Our DFT code, DD-RSH-CAM's screened stand-in single point with band energies (10 atoms, 48 k-points, bands at 4 k-points): 57 s on 16 vCPUs (AMD EPYC).", "Our DFT code, r²SCAN single point (10 atoms, 4×4×4 k-mesh): 10 s on 4 vCPUs (AMD EPYC).", "Our DFT code, HSE06 single point with band energies (10 atoms, 48 k-points, bands at 4 k-points): 37 s on 16 vCPUs (AMD EPYC).", "Our DFT code, r²SCAN single point with band energies (10 atoms, 5×5×5 k-mesh, bands at 4 k-points): 11 s on 4 vCPUs (AMD EPYC).", "Our DFT code, r²SCAN DFPT Γ-point phonons, permittivity and Born charges with their ground state (10 atoms, 4×4×4 k-mesh, further k-points of its own for the field's response): 16 s on 16 vCPUs (AMD EPYC).", "pydefect, finite-size charge corrections, 25 runs: 2 to 5 s each on 4 vCPUs, summing to 70 s.", "Its runs, timed or not, include those on the perfect crystal, and the semilocal search for the defect's structures."]}}